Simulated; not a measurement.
{"formula": "RuSe2", "space_group": "Pnnm", "property": "electric field gradients and quadrupole couplings", "method": {"name": "r²SCAN", "program": "dft", "known_error": "In our tests on 74 crystals, 83 quadrupole couplings of various elements lay typically 10% from the measured ones, and within 25% four times in five, though small ones can be far off."}, "notes": ["The gradients are for atoms at rest. Vzz is the tensor's principal value of largest size. A coupling is the size of eQVzz/h, for the isotope's tabulated quadrupole moment Q (Stone, IAEA, INDC(NDS)-0833, 2021)."], "caution": "Some of these results are doubtful; see the notes after them.", "values": {"sites": {"Ru": {"Vzz_1e21_V_per_m2": 4.62, "asymmetry": 0.97, "isotope": "101Ru", "quadrupole_coupling_size_MHz": 51.3, "highest_NQR_line_MHz": 13.6}, "Se": {"Vzz_1e21_V_per_m2": 28.2, "asymmetry": 0.27}}}, "structure": {"cell": {"a": 4.901, "b": 5.984, "c": 3.762}, "sites": [["Ru", "2a", 0, 0, 0], ["Se", "4g", 0.2091, 0.374, 0]], "relaxed_in": "r²SCAN", "starting_structure": "a calculated one from the Alexandria database"}, "ground_state": {"method": "r²SCAN", "program": "dft", "energy_above_hull_meV_per_atom": 13, "magnetic_order": "none"}, "notes_on_the_results": {"notes": ["By Löwdin's projections, Ru's d orbitals hold 7.38 electrons, and dxy + dx²−y² − (dxz + dyz)/2 − dz² is +0.08, with z along the axis of Vzz. These counts move charge from anions to cations, so they compare only between sites with like neighbours, and to about 0.03 electron. A positive imbalance makes Vzz more positive, but uneven p orbitals, which aren't counted, often outweigh it.", "Where the asymmetry is near 1, Vzz's sign and axis say little.", "The remaining notes are on the crystal's structure and ground state.", "The crystal lies 13 meV per atom above another structure of this formula, a measured one (COD 9014395) in space group Pa-3.", "At its size, the gap in r²SCAN is typically 20 to 40% too narrow, by our tests, and can be under half the real one."]}, "run_times": {"this_property": ["r²SCAN single point with electric field gradients (6 atoms, 320 k-points): 7 s on 4 vCPUs (AMD EPYC).", "r²SCAN single point (6 atoms, 320 k-points): 13 s on 4 vCPUs (AMD EPYC).", "Together these used 80 vCPU-seconds."]}}